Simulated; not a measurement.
{"formula": "La8YMg2", "space_group": "C2/m", "property": "orbital make-up of the electronic states", "method": {"name": "r²SCAN, with Löwdin's projections of the states", "program": "our DFT code", "known_error": "In our tests on 61 crystals, our DFT code and VASP agreed within 0.05 eV on a centre and 1 point on a share nine times in ten, but another choice of orbitals often changes a share by 10 to 60% of itself, and typically moves a centre by 0.1 eV, or by 0.3 for an early metal's d and 0.7 for a metal's p."}, "notes": ["Our DFT code projects the states on free atoms' orbitals, made orthogonal by Löwdin's method, and our own script averages over energy, so counts and shares are approximate.", "A shell's centre is the mean energy of the middle 80% of its filled states, over all its element's atoms, and its marks are the means around their 10% and 90% points. Its count includes its share of the bonds, so a formally empty shell has one too.", "Energies are from the Fermi level, and states are counted down to −12 eV, or −17 for La 5d and Y 4d. A shell may have gaps between its marks, so its centre is a mean and needn't be a level. Weight in a distant band can pull a mark far out, and the centre too.", "Densities of states are of both spins, and are converged to about 5%, except beside narrow peaks and in dips. Those at the Fermi level are averaged over about 0.1 eV, so beside a steep edge they take in its tail.", "The rest of the states lies in shells that aren't named, such as most elements' outer s, or in no orbital, as between the atoms. Most metals' empty p shells aren't projected on, so their neighbours' counts and shares take in part of that weight.", "The d shells of La and Y are wide enough to take in part of the neighbours' states, so their weight in the filled states and at the Fermi level can be too high.", "The f shell of La is empty in the free atom, so its count is mixed in from other states, and its weight in the filled states and at the Fermi level depends much on the projection.", "The remaining notes are on the crystal's structure and ground state.", "r²SCAN can give a metal moments that are too large, or that the real one lacks, and can choose the wrong order."], "values": {"filled_shells": {"La 5d": {"electrons_per_atom": 2.4, "centre_eV": -0.93, "lower_mark_eV": -2.1, "upper_mark_eV": -0.2}, "La 4f": {"electrons_per_atom": 0.1, "centre_eV": -0.57, "lower_mark_eV": -1.4, "upper_mark_eV": -0.1}, "Y 4d": {"electrons_per_atom": 1.7, "centre_eV": -0.85, "lower_mark_eV": -1.6, "upper_mark_eV": -0.2}}, "states_at_the_fermi_level_per_eV_per_atom": 1.13, "mean_states_per_eV_per_atom_in_ranges_from_the_fermi_level": {"−1.5 to 0 eV": 1.31, "−0.3 to 0 eV": 1.28, "0 to 0.3 eV": 1.06, "0 to 1.5 eV": 1.65}, "shares_at_the_fermi_level_percent": {"La 5d": 71, "La 4f": 7, "Y 4d": 7, "the rest": 15}, "states_at_the_fermi_level_per_eV_per_atom_of_its_element": {"La 5d": 1.1, "La 4f": 0.11, "Y 4d": 0.88}}, "structure": {"cell": {"a": 17.481, "b": 5.628, "c": 8.864, "beta": 115.52}, "sites": [["La", "4i", 0.1023, 0, 0.4678], ["La", "4i", 0.1904, 0, 0.9596], ["La", "4i", 0.3534, 0, 0.8], ["La", "4i", 0.445, 0, 0.2602], ["Y", "2a", 0, 0, 0], ["Mg", "4i", 0.2745, 0, 0.3746]], "relaxed_in": "r²SCAN", "starting_structure": "a calculated one from the Alexandria database"}, "ground_state": {"method": "r²SCAN", "program": "our DFT code", "energy_above_hull_meV_per_atom": 51, "magnetic_order": "antiferromagnetic"}, "notes_on_the_results": {"notes": ["Within 1.5 eV of the Fermi level the density of states, per eV and atom and averaged over about 0.1 eV, is highest (2.60) at the upper end of that range. Within 1.5 eV of the Fermi level it is lowest (1.04) at +0.15 eV."]}, "run_times": {"this_property": ["Our DFT code, r²SCAN single point with density of states, 2 runs (22 atoms, 84 k-points, 480-point k-mesh for the density of states, spin-polarised): 9.6 to 12 min each on 16 vCPUs (AMD EPYC)."]}}